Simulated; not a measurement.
{"material": "amorphous SiO₂/largely crystalline HfO₂ with an oxide layer of 75% Na and 25% Ti", "family": "dipole layers between amorphous silica and largely crystalline hafnia", "design": {"dopant": "Ti", "codopant": "Na", "share": 75}, "added_cations_1e14_per_cm2": {"Na": 5.44, "Ti": 1.81}, "method": "Learned potentials made this structure. NEP89 quenched the two films, and PET-MAD relaxed them, and then, with every mass set to 25 u, melted the middle of the stack at 5000 K, held it at 3200 K for 4.5 ps, cooled it to 1400 K in 9 ps and then to 100 K, and relaxed it. r²SCAN at 500 eV (PAW, Γ point, dipole correction) then relaxed it for up to 12 steps, towards 0.12 eV/Å. Atoms tagged 0 stayed where the potentials put them, and those tagged 2 moved as one body. The undoped stacks' and crystalline oxides' values were calculated beforehand in the DFT code, with the same PAW files. A threshold shift is the vacuum step of a blank, which is the same stack with a layer of HfO₂, less this stack's.", "check_against_measurements": "This method missed its check: for six elements, differences between mean shifts were 0.32 V off, where 0.25 was allowed and predicting no change gives 0.44. That supports a large change's direction, and not its size. The other quantities are unchecked. No measured shift was compared for Na. Measured with Ti alone, in other stacks: about +0.25 V for 1 nm of its oxide (Maeng et al., Applied Physics Letters 96, 082905, 2010).", "limits": "There is no silicon channel, gate metal or fixed charge, and the layer was put at the interface by hand. The potentials have no explicit long-range electrostatics. PET-MAD's energies favour large dipoles more than r²SCAN's do, so it probably exaggerates differences between layers. The slab's free faces can set its gap. The melt's height is fixed by an assumed volume for each oxide, which the added thickness mostly repeats.", "note": "This is one small glass. Its step scatters from glass to glass by 0.6 to 1.2 V, depending on the layer, so only the mean of many is a prediction. A state's shares are as the DFT code divides it among the atoms, and another division would give other shares.", "zero_of_the_shifts": "The blank only adds HfO₂ to HfO₂, which should shift nothing, yet its vacuum step lies 0.26 ± 0.05 V from that of the stack with no layer, for an unknown cause. So the zero of these shifts is unsure by about that much, and those from the blank were mostly more negative than the measured ones.", "threshold_shift_of_all_cells_V": {"mean": -1.309, "standard_error": 0.075, "cells": 128, "mean_from_the_stack_with_no_layer": -1.045}, "r2SCAN": {"vacuum_step_hafnia_less_silica_eV": -0.246, "slab_gap_eV": 3.802, "highest_filled_state_shares": {"O": 0.96, "Si": 0.0, "Hf": 0.04, "Na": 0.0, "Ti": 0.0}, "lowest_empty_state_shares": {"O": 0.22, "Si": 0.02, "Hf": 0.05, "Na": 0.0, "Ti": 0.71}, "threshold_shift_V": -1.757, "largest_force_left_eV_per_angstrom": 0.114, "dopants": {"Na": {"effective_coordination_number": 4.44, "oxygen_bond_angstrom": 2.402, "share_of_its_oxygens_on_Si": 0.64, "share_of_its_oxygens_on_Hf": 0.45}, "Ti": {"effective_coordination_number": 3.92, "oxygen_bond_angstrom": 1.842, "share_of_its_oxygens_on_Si": 0.33, "share_of_its_oxygens_on_Hf": 0.56}}, "Si_O_Si_bridges": 43, "oxygens_on_one_Si": 11, "O_O_bonds": 0}, "structure_from_the_learned_potentials": {"cell_angstrom": [10.5, 10.5, 29.0], "elements": "O O Si O Si Si Si O O O O Si O O O O O O O Si O Si O Si O Si Si O O Si O Si O O O O O Si O O Si O Si Si O O Si O O O O Si Si O O O Si O Si O O O O O O O O Si O Si Si O Hf O O Hf O Hf O O Hf O Hf O O O O O Hf Hf O O Hf O O O O Hf O O Hf O O O O O O O Hf Hf O O O O Hf O Hf O Hf Hf O O Hf Hf Hf O O Hf O O Hf O Hf O O O O Hf O Hf O O O O O Na O Na O O Ti Na O Na Na Na O O Ti", "tags": "011100011011011010010101011011011011110001000101111110110001100010011101221111111222212112211211212112111122122121222221122211212222211122112121111111111111111", "positions_angstrom": [[1.367, 3.552, 9.258], [0.702, 5.398, 10.402], [6.726, 5.11, 9.757], [5.43, 2.313, 11.337], [2.68, 0.043, 7.463], [1.785, 3.06, 7.762], [7.221, 2.867, 6.147], [4.467, 9.237, 13.415], [8.851, 8.83, 11.137], [1.906, 1.447, 7.695], [6.181, 9.289, 11.479], [4.032, 7.838, 14.128], [5.672, 4.278, 8.85], [10.427, 8.906, 14.248], [4.513, 6.694, 13.042], [3.459, 10.0, 8.809], [3.998, 2.081, 13.546], [0.466, 3.497, 6.837], [2.461, 7.602, 8.789], [2.972, 5.216, 17.022], [6.526, 1.433, 5.746], [1.089, 7.935, 14.928], [8.234, 2.994, 7.499], [7.562, 9.777, 10.798], [9.153, 5.465, 6.769], [4.733, 5.715, 11.768], [7.773, 1.121, 13.091], [6.089, 9.77, 6.98], [7.875, 0.706, 11.507], [4.608, 9.501, 11.84], [8.081, 5.749, 9.088], [0.015, 8.941, 11.106], [1.584, 8.707, 16.26], [5.876, 3.805, 6.36], [1.145, 0.692, 14.625], [0.568, 7.569, 11.764], [3.47, 5.264, 10.843], [2.034, 4.347, 10.813], [10.291, 7.312, 8.082], [7.688, 7.738, 7.558], [4.943, 3.433, 7.671], [9.203, 0.793, 13.772], [8.811, 6.591, 7.89], [9.366, 3.856, 6.617], [3.839, 0.305, 6.315], [3.804, 8.404, 10.946], [5.399, 0.698, 6.712], [2.74, 2.859, 11.315], [9.452, 5.604, 12.581], [5.909, 6.163, 10.693], [4.277, 4.788, 16.205], [0.349, 5.913, 11.92], [6.47, 3.377, 11.952], [5.242, 8.067, 8.77], [7.384, 3.988, 10.755], [1.582, 4.516, 16.628], [3.756, 8.474, 9.341], [8.5, 3.417, 5.228], [6.584, 8.789, 8.147], [3.864, 0.39, 11.517], [1.537, 4.836, 12.473], [1.533, 9.385, 7.167], [3.312, 3.668, 7.46], [7.314, 9.8, 9.196], [6.56, 0.513, 13.94], [0.505, 9.265, 9.559], [5.182, 1.82, 7.902], [0.1, 10.436, 13.67], [7.53, 2.755, 13.031], [3.93, 1.96, 11.911], [1.046, 8.33, 8.346], [0.429, 10.199, 12.079], [8.398, 9.611, 22.238], [4.9, 0.547, 23.765], [8.452, 6.945, 15.927], [1.391, 8.429, 18.384], [1.437, 7.1, 19.908], [5.154, 3.281, 17.786], [6.177, 9.874, 17.898], [4.846, 10.066, 20.212], [10.322, 0.649, 19.616], [10.145, 5.479, 21.957], [1.393, 4.36, 22.242], [3.148, 0.223, 21.954], [3.146, 5.471, 21.947], [4.674, 7.757, 15.601], [10.148, 0.228, 21.946], [6.432, 7.203, 17.8], [2.01, 0.298, 16.422], [6.648, 6.947, 23.339], [1.396, 0.545, 23.767], [1.422, 4.602, 20.145], [4.892, 8.354, 17.618], [1.393, 2.987, 23.716], [4.64, 1.846, 19.119], [9.921, 2.313, 18.495], [4.892, 2.989, 23.72], [8.402, 3.693, 18.22], [3.145, 2.945, 21.76], [2.879, 6.734, 17.685], [6.474, 0.554, 19.435], [8.395, 5.799, 23.773], [0.463, 6.487, 15.157], [0.366, 10.251, 17.881], [2.311, 1.917, 17.47], [4.654, 7.336, 19.475], [10.146, 8.202, 21.759], [6.646, 8.2, 21.756], [6.518, 6.214, 19.577], [10.147, 6.949, 23.344], [4.897, 5.798, 23.761], [4.953, 4.896, 20.219], [10.148, 2.952, 21.759], [7.019, 2.195, 18.359], [3.148, 6.944, 23.335], [3.147, 8.196, 21.751], [10.148, 1.695, 23.34], [6.648, 0.228, 21.948], [6.648, 1.693, 23.344], [3.154, 0.607, 19.659], [3.114, 9.701, 18.122], [8.398, 0.546, 23.766], [1.397, 9.61, 22.238], [3.147, 1.694, 23.344], [10.014, 6.224, 19.842], [1.512, 1.816, 19.904], [8.396, 8.241, 23.712], [1.223, 3.393, 18.505], [4.896, 8.239, 23.709], [8.399, 2.987, 23.714], [4.896, 4.356, 22.241], [6.648, 5.475, 21.95], [8.397, 4.362, 22.244], [6.547, 4.697, 18.087], [5.451, 2.351, 16.047], [8.401, 10.457, 19.934], [1.399, 8.239, 23.71], [4.898, 9.61, 22.238], [3.862, 0.114, 15.699], [3.209, 5.954, 19.851], [1.399, 5.798, 23.768], [8.798, 4.327, 16.318], [6.642, 2.949, 21.763], [8.37, 4.628, 20.075], [8.29, 7.156, 19.801], [2.798, 4.033, 14.281], [10.153, 4.911, 18.305], [9.34, 3.939, 14.084], [5.501, 4.502, 12.596], [10.246, 7.36, 17.957], [5.008, 1.149, 14.831], [8.724, 7.385, 13.697], [2.418, 7.767, 14.031], [6.389, 5.87, 15.968], [8.258, 8.548, 17.794], [9.569, 3.839, 9.867], [1.371, 9.758, 20.107], [3.297, 4.34, 18.44], [9.75, 6.005, 16.523]]}, "structure_after_r2SCAN": {"cell_angstrom": [10.5, 10.5, 29.0], "elements": "O O Si O Si Si Si O O O O Si O O O O O O O Si O Si O Si O Si Si O O Si O Si O O O O O Si O O Si O Si Si O O Si O O O O Si Si O O O Si O Si O O O O O O O O Si O Si Si O Hf O O Hf O Hf O O Hf O Hf O O O O O Hf Hf O O Hf O O O O Hf O O Hf O O O O O O O Hf Hf O O O O Hf O Hf O Hf Hf O O Hf Hf Hf O O Hf O O Hf O Hf O O O O Hf O Hf O O O O O Na O Na O O Ti Na O Na Na Na O O Ti", "tags": "011100011011011010010101011011011011110001000101111110110001100010011101221111111222212112211211212112111122122121222221122211212222211122112121111111111111111", "positions_angstrom": [[1.367, 3.552, 9.258], [0.875, 5.538, 10.254], [6.727, 5.106, 9.761], [5.399, 2.322, 11.329], [2.68, 0.043, 7.463], [1.785, 3.06, 7.762], [7.221, 2.867, 6.147], [4.327, 9.21, 13.392], [8.787, 8.785, 11.101], [1.906, 1.447, 7.695], [6.134, 9.236, 11.488], [3.857, 7.799, 14.062], [5.672, 4.278, 8.85], [10.25, 8.866, 14.048], [4.472, 6.688, 13.017], [3.459, 10.0, 8.809], [3.906, 2.029, 13.506], [0.466, 3.497, 6.837], [2.461, 7.602, 8.789], [2.6, 5.107, 16.772], [6.526, 1.433, 5.746], [0.868, 7.834, 14.706], [8.234, 2.994, 7.499], [7.503, 9.753, 10.806], [9.153, 5.465, 6.769], [4.74, 5.706, 11.767], [7.667, 1.105, 13.103], [6.089, 9.77, 6.98], [7.794, 0.672, 11.521], [4.561, 9.483, 11.836], [8.081, 5.749, 9.088], [-0.056, 8.942, 11.066], [1.318, 8.576, 16.057], [5.876, 3.805, 6.36], [1.076, 0.637, 14.443], [0.496, 7.577, 11.738], [3.505, 5.23, 10.833], [2.061, 4.348, 10.754], [10.291, 7.312, 8.082], [7.688, 7.738, 7.558], [4.943, 3.433, 7.671], [9.098, 0.772, 13.766], [8.811, 6.591, 7.89], [9.366, 3.856, 6.617], [3.839, 0.305, 6.315], [3.769, 8.383, 10.936], [5.399, 0.698, 6.712], [2.732, 2.844, 11.26], [9.38, 5.499, 12.182], [5.918, 6.165, 10.692], [3.954, 4.734, 16.024], [0.342, 5.916, 11.75], [6.447, 3.37, 11.943], [5.242, 8.067, 8.77], [7.359, 3.956, 10.732], [1.244, 4.382, 16.298], [3.756, 8.474, 9.341], [8.5, 3.417, 5.228], [6.584, 8.789, 8.147], [3.866, 0.376, 11.452], [1.43, 4.762, 12.364], [1.533, 9.385, 7.167], [3.312, 3.668, 7.46], [7.314, 9.8, 9.196], [6.438, 0.518, 13.932], [0.505, 9.265, 9.559], [5.182, 1.82, 7.902], [-0.032, 10.414, 13.559], [7.496, 2.742, 13.014], [3.9, 1.936, 11.879], [1.046, 8.33, 8.346], [0.31, 10.249, 11.969], [8.046, 9.349, 21.947], [4.548, 0.284, 23.474], [8.133, 6.892, 15.635], [1.048, 8.271, 18.143], [1.096, 6.925, 19.68], [4.816, 3.29, 17.787], [5.913, 9.9, 17.64], [4.527, 9.825, 19.906], [9.972, 0.505, 19.335], [9.793, 5.217, 21.665], [1.041, 4.098, 21.951], [2.796, -0.039, 21.662], [2.794, 5.208, 21.656], [4.413, 7.72, 15.558], [9.796, -0.034, 21.654], [6.181, 7.218, 17.678], [1.804, 0.166, 16.267], [6.296, 6.684, 23.047], [1.044, 0.283, 23.475], [1.029, 4.409, 19.882], [4.641, 8.368, 17.524], [1.041, 2.725, 23.425], [4.277, 1.708, 18.973], [9.553, 2.167, 18.195], [4.54, 2.726, 23.429], [8.079, 3.59, 17.924], [2.793, 2.682, 21.469], [2.446, 6.59, 17.484], [6.142, 0.478, 19.26], [8.043, 5.537, 23.481], [0.142, 6.417, 14.85], [0.052, 10.124, 17.625], [1.988, 1.837, 17.2], [4.313, 7.124, 19.256], [9.794, 7.94, 21.468], [6.294, 7.938, 21.464], [6.21, 6.099, 19.357], [9.795, 6.687, 23.053], [4.545, 5.535, 23.47], [4.629, 4.603, 19.859], [9.796, 2.69, 21.467], [6.659, 2.181, 18.301], [2.796, 6.682, 23.044], [2.795, 7.934, 21.46], [9.796, 1.433, 23.049], [6.296, -0.035, 21.657], [6.296, 1.431, 23.052], [2.817, 0.469, 19.495], [2.777, 9.582, 17.942], [8.046, 0.283, 23.475], [1.045, 9.348, 21.946], [2.795, 1.431, 23.053], [9.693, 6.041, 19.612], [1.152, 1.663, 19.604], [8.044, 7.978, 23.42], [0.851, 3.244, 18.21], [4.544, 7.976, 23.418], [8.047, 2.725, 23.422], [4.544, 4.093, 21.95], [6.296, 5.213, 21.659], [8.045, 4.1, 21.952], [6.285, 4.679, 17.804], [5.163, 2.321, 16.048], [8.059, 10.299, 19.67], [1.047, 7.977, 23.419], [4.546, 9.348, 21.946], [3.69, 0.015, 15.632], [2.841, 5.802, 19.598], [1.047, 5.536, 23.476], [8.507, 4.264, 16.02], [6.29, 2.686, 21.472], [8.068, 4.438, 19.81], [7.988, 6.986, 19.608], [2.53, 3.775, 14.23], [9.826, 4.792, 18.015], [9.361, 3.968, 13.894], [5.531, 4.521, 12.603], [9.893, 7.24, 17.717], [4.853, 1.096, 14.84], [8.569, 7.267, 13.395], [2.251, 7.655, 13.882], [6.05, 5.847, 15.778], [7.98, 8.541, 17.538], [9.569, 3.972, 10.081], [1.006, 9.589, 19.854], [2.868, 4.217, 18.194], [9.412, 5.939, 16.252]]}, "run_times": ["melt and quench of 2 cells with the learned potential PET-MAD, 64 runs (159 atoms): 2,550 to 6,234 s each on 4 vCPUs (AMD EPYC, Intel Xeon).", "r²SCAN relaxation, 128 runs (159 atoms): 99 to 938 s each on 16 vCPUs (AMD EPYC, Intel Xeon).", "HSE06 single point, 4 runs (159 atoms): 542 to 815 s each on 16 vCPUs (AMD EPYC, Intel Xeon)."]}